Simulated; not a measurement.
{"formula": "InAlWO6", "space_group": "P-31c", "property": "spin–orbit splittings at the band edges", "method": {"name": "r²SCAN with spin–orbit coupling", "program": "dft", "known_error": "In our tests on 11 semiconductors with no atom heavier than tellurium, r²SCAN's split-off energies were typically 5% under the measured ones (in Carrier and Wei, arXiv:cond-mat/0403409), while its gaps are usually too narrow, and its spin splittings have had only one test against measurement (Sakano et al., arXiv:1205.3005)."}, "notes": ["The bands, and so the gap, were made self-consistent with spin–orbit coupling, with no atom moved.", "The crystal has an inversion, which with time reversal keeps every level twofold, so no band's spins are split.", "Coordinates of k are in the reciprocal axes of the conventional cell.", "The remaining notes are on the crystal's structure and ground state.", "In a wide-gap oxide of Ti, V, Nb, Ta, Mo or W, the gap in r²SCAN is typically 0 to 15% below the measured edge of absorption, by our tests."], "structure": {"cell": {"a": 4.982, "c": 9.185}, "sites": [["In", "2b", 0, 0, 0], ["Al", "2c", "1/3", "2/3", 0.25], ["W", "2d", "2/3", "1/3", 0.25], ["O", "12i", 0.0027, 0.36, 0.1375]], "relaxed_in": "r²SCAN", "starting_structure": "a calculated one from the Alexandria database"}, "values": {"r²SCAN_gap_without_the_coupling_eV": 3.06, "r²SCAN_gap_with_the_coupling_eV": 3.04, "valence_top_at": "near k = (0.25, 0, 0)", "conduction_bottom_at": "near k = (0.33, 0.33, 0.38)", "valence_spin_splitting_meV": 0, "valence_spin_splitting_coefficient_α_eV_Å": 0, "conduction_spin_splitting_meV": 0, "conduction_spin_splitting_coefficient_α_eV_Å": 0}, "ground_state": {"method": "r²SCAN", "program": "dft", "energy_above_hull_meV_per_atom": 12, "magnetic_order": "none"}, "notes_on_the_results": {"notes": ["Without the coupling, neither edge is a threefold level that lies clear of the other bands, so no split-off energy is given."]}, "run_times": {"this_property": ["r²SCAN+SOC single point with band energies (18 atoms, 75 k-points, with a search for the band edges over many further k-points): 9 s on 16 vCPUs (AMD EPYC)."]}}